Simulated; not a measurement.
{"material": "amorphous Sn₇₈Ga₁₃Zn₉ oxide", "nominal_atomic_percent": {"Ga": 4.57, "O": 64.85, "Sn": 27.42, "Zn": 3.16}, "how_its_cells_were_made": "The learned potential PET-MAD-S 1.6 cooled 6 melts of about 98 atoms (starting temperature 3100 to 3700 K) at 68 to 82 K/ps, with its pressure corrected to DFT's, to 45% of their starting temperature, and then to 300 K in a few ps. VASP, in r²SCAN+rVV10 without spin, then relaxed each glass's atoms and volume at 0 K. Springs kept the hot anions from pairing. So fast a quench leaves more disorder than a real glass has, and the composition may really crystallise or unmix.", "cell": "Number 4 of 6. One cell's values scatter about the glass's.", "atoms_in_the_cell": {"Ga": 4, "O": 63, "Sn": 27, "Zn": 3}, "structure": {"method": "A learned potential's quench, last relaxed in r²SCAN+rVV10 by our DFT code.", "cubic_cell_side_angstrom": 10.707, "positions_angstrom": {"Ga": [[2.35, 4.65, 7.21], [1.73, 0.09, 1.19], [7.2, 2.91, 0.8], [10.61, 4.5, 6.18]], "O": [[1.56, 9.03, 4.14], [2.16, 3.89, 2.87], [5.48, 1.09, 2.91], [7.76, 2.3, 2.47], [10.19, 10.52, 5.0], [6.56, 9.81, 1.63], [1.58, 3.57, 10.48], [7.19, 7.39, 9.21], [5.2, 4.76, 3.35], [0.05, 2.16, 8.78], [7.92, 5.69, 6.54], [9.75, 7.99, 3.77], [8.18, 10.29, 9.93], [4.65, 6.4, 9.15], [7.24, 9.57, 4.69], [8.0, 5.08, 3.65], [8.01, 1.22, 4.83], [6.9, 10.17, 7.34], [4.85, 1.24, 8.35], [6.91, 7.41, 3.42], [9.26, 3.32, 6.1], [0.29, 0.96, 0.29], [4.08, 8.99, 7.15], [1.6, 4.2, 5.49], [5.9, 3.86, 8.27], [4.33, 9.61, 4.25], [3.9, 2.84, 4.86], [5.85, 7.19, 0.8], [2.96, 8.63, 9.43], [10.26, 6.84, 8.96], [5.43, 9.86, 9.96], [8.55, 4.78, 8.92], [1.08, 8.48, 6.69], [1.7, 6.82, 10.45], [4.1, 4.97, 6.3], [8.7, 8.21, 6.39], [2.45, 6.47, 7.57], [0.75, 0.91, 2.73], [10.08, 3.05, 3.46], [9.03, 2.77, 0.24], [2.86, 6.67, 4.31], [3.73, 8.93, 1.39], [2.03, 1.04, 5.13], [5.0, 0.8, 5.85], [0.55, 4.57, 7.92], [10.03, 10.65, 7.41], [0.21, 9.19, 9.68], [8.81, 7.78, 1.0], [6.11, 1.58, 0.15], [3.19, 0.67, 2.2], [0.91, 6.61, 2.33], [9.03, 0.0, 2.27], [3.08, 3.1, 7.89], [10.48, 5.24, 0.56], [8.05, 1.88, 8.32], [6.72, 4.64, 0.72], [3.6, 5.73, 1.22], [5.85, 7.47, 6.05], [10.25, 6.08, 5.35], [0.8, 9.19, 1.52], [3.0, 0.65, 10.38], [2.05, 0.36, 7.94], [6.61, 3.27, 5.78]], "Sn": [[9.86, 1.85, 1.86], [10.0, 0.26, 9.37], [1.27, 7.82, 8.56], [4.84, 2.75, 6.74], [1.09, 10.37, 6.21], [7.25, 0.24, 3.2], [3.77, 10.25, 8.68], [2.02, 2.05, 9.22], [8.6, 6.92, 7.95], [10.56, 9.76, 3.2], [10.68, 7.48, 0.59], [0.87, 7.12, 4.3], [8.52, 10.34, 6.13], [8.24, 6.89, 4.79], [5.55, 9.48, 5.85], [6.67, 0.69, 9.05], [6.42, 5.86, 2.34], [3.47, 4.71, 4.24], [7.24, 8.58, 0.16], [3.86, 0.9, 4.17], [4.84, 0.08, 1.14], [7.71, 3.69, 7.43], [1.74, 5.04, 1.25], [3.83, 7.34, 0.1], [8.17, 3.2, 4.34], [10.27, 4.02, 9.68], [4.4, 6.85, 7.21]], "Zn": [[3.31, 8.37, 3.23], [1.19, 2.55, 4.07], [6.21, 5.4, 9.69]]}}, "density": {"method": "The volume that VASP's r²SCAN+rVV10 gave after the learned potential's quench.", "known_error": "It was 4% from the measured density (root mean square) in 45 oxide glasses and dense films.", "g_per_cm3": 6.34}, "thermal_conductivity": {"method": "Calculated by the harmonic theory of Allen and Feldman, in r²SCAN+rVV10 without spin, by our plane-wave PAW DFT code. That relaxed the cell's atoms again at its volume, to 0.003 eV/Å, and found its force constants by perturbation theory, at 500 eV and Γ. They were interpolated to 4×4×4 wavevectors, with the long-ranged forces of the Born charges. A mode's diffusivity sums its couplings to the others by the heat flux, and we gave that sum's delta function a Gaussian's standard deviation of 1.1 meV, which is four spacings of the lower half of the modes. The modes have Bose–Einstein statistics, and the structure is frozen at every temperature. Anharmonicity, the long free paths of sound waves, any electrons' heat and a film's interfaces are left out.", "known_error": "It usually reads low, and it failed its check on films. For about 55 bulk oxide glasses at room temperature, it gave a median 0.8 of the measured value, and 0.65 to 1.1 for eight in ten. About a quarter of those were measured as diffusivities, which we multiplied by our own heat capacities. For 19 oxide and nitride films the median was 0.8 too, but that range was 0.5 to 1.6, and it predicted the changes between one laboratory's films no better than assuming none. In–Zn and In–Ga–Zn oxides read 0.45 to 0.75, and no oxide of Hf or Zr could be checked. Other temperatures are nearly unchecked, and the cold values can be much lower still, as Si₃N₄'s was at 100 K.", "at_300_k_w_per_m_k": 0.816, "along_x_y_and_z_at_300_k_w_per_m_k": [0.821, 0.792, 0.835], "by_temperature_w_per_m_k": {"100 K": 0.44, "150 K": 0.587, "200 K": 0.691, "250 K": 0.764, "300 K": 0.816, "400 K": 0.88, "500 K": 0.916, "600 K": 0.937}}, "dielectric_response": {"method": "Perturbation theory in r²SCAN+rVV10 by our DFT code, on a shifted 2×2×2 mesh, with the ions' part from the harmonic modes at Γ. One soft mode can dominate that part in a cell.", "known_error": "These weren't themselves checked against measurements. In 356 oxide cells both constants were a median 2% above those of a method in VASP, whose static constant erred by about 25% against measured oxides. That one was 1.6 to 1.8 times too high for five of nine films with much La or Zr, and only 0.4 to 0.6 of the four highest measured constants, those of Nb₂O₅, SrTa₂O₆, LaLuO₃ and a bismuth borate.", "electronic_dielectric_constant": 4.22, "static_dielectric_constant": 14.1, "mean_born_charges_e": {"Ga": 3.0, "O": -2.07, "Sn": 4.11, "Zn": 2.35}}, "run_times": ["r²SCAN+rVV10 relaxation, perturbation theory with a field and Allen–Feldman sums in our DFT code (97 atoms): 620 s on 16 vCPUs (AMD EPYC)."]}